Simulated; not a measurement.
{"material": "amorphous SiO₂/largely crystalline HfO₂ with an oxide layer of 75% Sc and 25% V", "family": "dipole layers between amorphous silica and largely crystalline hafnia", "design": {"dopant": "V", "codopant": "Sc", "share": 75}, "added_cations_1e14_per_cm2": {"Sc": 5.44, "V": 1.81}, "method": "Learned potentials made this structure. NEP89 quenched the two films, and PET-MAD relaxed them, and then, with every mass set to 25 u, melted the middle of the stack at 5000 K, held it at 3200 K for 4.5 ps, cooled it to 1400 K in 9 ps and then to 100 K, and relaxed it. r²SCAN at 500 eV (PAW, Γ point, dipole correction) then relaxed it for up to 12 steps, towards 0.12 eV/Å. Atoms tagged 0 stayed where the potentials put them, and those tagged 2 moved as one body. The undoped stacks' and crystalline oxides' values were calculated beforehand in the DFT code, with the same PAW files. A threshold shift is the vacuum step of a blank, which is the same stack with a layer of HfO₂, less this stack's.", "check_against_measurements": "This method missed its check: for six elements, differences between mean shifts were 0.32 V off, where 0.25 was allowed and predicting no change gives 0.44. That supports a large change's direction, and not its size. The other quantities are unchecked. Measured with Sc alone, in other stacks: −0.05 V for a whole film of its oxide, with fixed charge taken out (Adachi et al., ECS Transactions 11(4), 157, 2007). No measured shift was compared for V.", "limits": "There is no silicon channel, gate metal or fixed charge, and the layer was put at the interface by hand. The potentials have no explicit long-range electrostatics. PET-MAD's energies favour large dipoles more than r²SCAN's do, so it probably exaggerates differences between layers. The slab's free faces can set its gap. The melt's height is fixed by an assumed volume for each oxide, which the added thickness mostly repeats.", "note": "This is one small glass. Its step scatters from glass to glass by 0.6 to 1.2 V, depending on the layer, so only the mean of many is a prediction. A state's shares are as the DFT code divides it among the atoms, and another division would give other shares.", "zero_of_the_shifts": "The blank only adds HfO₂ to HfO₂, which should shift nothing, yet its vacuum step lies 0.26 ± 0.05 V from that of the stack with no layer, for an unknown cause. So the zero of these shifts is unsure by about that much, and those from the blank were mostly more negative than the measured ones. This layer's mean shift is negative from the blank and positive from the stack with no layer, so the calculation doesn't show which way it moves a threshold.", "threshold_shift_of_all_cells_V": {"mean": -0.195, "standard_error": 0.083, "cells": 126, "mean_from_the_stack_with_no_layer": 0.074}, "r2SCAN": {"vacuum_step_hafnia_less_silica_eV": -0.177, "slab_gap_eV": 2.349, "highest_filled_state_shares": {"Si": 0.0, "O": 0.94, "Hf": 0.05, "V": 0.0, "Sc": 0.01}, "lowest_empty_state_shares": {"Si": 0.0, "O": 0.25, "Hf": 0.01, "V": 0.71, "Sc": 0.03}, "threshold_shift_V": -1.332, "largest_force_left_eV_per_angstrom": 0.117, "dopants": {"Sc": {"effective_coordination_number": 4.7, "oxygen_bond_angstrom": 2.048, "share_of_its_oxygens_on_Si": 0.54, "share_of_its_oxygens_on_Hf": 0.42}, "V": {"effective_coordination_number": 3.61, "oxygen_bond_angstrom": 1.713, "share_of_its_oxygens_on_Si": 0.14, "share_of_its_oxygens_on_Hf": 0.43}}, "Si_O_Si_bridges": 40, "oxygens_on_one_Si": 15, "O_O_bonds": 0}, "structure_from_the_learned_potentials": {"cell_angstrom": [10.5, 10.5, 29.0], "elements": "Si O O O O O O Si O Si O O Si O Si Si O O O O O O O Si O Si Si Si O Si O O Si O Si O O O Si Si O O O O O O Si Si O O O O O O Si Si O O O O O Si Si O O O O Si O Si O Si O Hf Hf O Hf Hf Hf O O Hf Hf O O Hf Hf O Hf O O O O O O O Hf O Hf Hf O O O Hf O O O O O O Hf O O Hf O O O Hf O O O Hf O O O Hf O Hf O O O O O O O Hf Hf O Hf Hf O O O O O O O O O O V O Sc Sc O Sc O O O O O Sc V O Sc Sc", "tags": "0001010101010001011001101010100111000001011010011110001100101100101111101222212122212212112121222111122122112211111112222221122111212121122121111111111111111111111111", "positions_angstrom": [[4.192, 7.309, 6.263], [10.113, 2.678, 6.939], [5.676, 0.878, 5.141], [3.662, 4.997, 12.194], [7.445, 2.252, 6.646], [2.864, 9.29, 13.993], [2.158, 2.069, 6.417], [5.628, 9.854, 11.023], [2.629, 6.923, 6.035], [3.15, 3.452, 15.375], [1.363, 6.406, 8.363], [4.12, 7.596, 12.57], [7.486, 5.762, 8.597], [6.693, 7.176, 8.484], [5.198, 10.013, 5.96], [8.174, 0.346, 9.738], [8.448, 8.192, 6.396], [7.611, 5.192, 10.082], [7.66, 3.839, 12.374], [10.499, 6.681, 5.996], [5.989, 3.708, 5.273], [2.867, 2.782, 10.991], [2.091, 8.105, 10.298], [3.377, 1.341, 7.213], [1.04, 10.186, 12.327], [1.363, 6.176, 6.736], [0.145, 0.829, 11.64], [5.959, 2.256, 6.023], [4.195, 10.412, 11.477], [1.162, 3.162, 7.099], [6.44, 9.789, 6.981], [6.191, 5.965, 12.183], [1.398, 6.788, 9.902], [9.163, 0.175, 11.071], [8.837, 1.728, 7.244], [5.156, 6.067, 5.903], [8.263, 9.516, 8.799], [6.666, 4.734, 7.643], [5.213, 7.354, 9.101], [9.906, 5.029, 15.174], [4.788, 8.552, 5.357], [5.199, 2.871, 12.194], [4.592, 6.286, 10.156], [4.737, 2.256, 7.123], [6.691, 0.491, 10.378], [1.644, 3.34, 8.654], [6.424, 5.077, 6.049], [6.526, 2.964, 13.159], [3.873, 7.817, 15.811], [2.97, 2.929, 13.752], [9.556, 3.469, 15.368], [8.926, 6.031, 7.914], [8.643, 1.626, 8.851], [3.774, 10.405, 6.629], [3.666, 3.37, 12.296], [7.587, 5.316, 11.707], [4.245, 7.67, 7.86], [7.83, 5.786, 5.548], [5.342, 8.749, 9.889], [1.404, 4.589, 6.412], [8.836, 6.261, 12.112], [10.417, 6.274, 12.515], [8.938, 6.659, 6.403], [8.978, 0.225, 6.631], [10.234, 1.891, 12.744], [2.813, 1.052, 8.71], [0.641, 5.914, 10.991], [2.094, 2.152, 9.708], [0.794, 1.389, 10.274], [4.638, 6.251, 11.835], [6.498, 9.237, 12.24], [8.029, 9.513, 7.189], [7.614, 1.499, 19.627], [9.579, 1.511, 23.433], [4.332, 9.344, 22.332], [0.833, 7.905, 23.856], [6.08, 1.509, 23.433], [0.874, 3.501, 18.06], [9.579, 6.76, 23.432], [4.612, 1.378, 19.05], [2.581, 8.228, 22.039], [7.829, 9.347, 22.335], [2.581, 6.757, 23.429], [9.931, 2.019, 18.57], [0.827, 5.464, 23.798], [0.83, 4.094, 22.33], [9.65, 5.827, 19.721], [7.825, 5.467, 23.805], [2.766, 0.397, 19.596], [2.429, 7.222, 18.132], [7.832, 2.659, 23.859], [1.711, 2.998, 16.048], [6.081, 2.98, 22.043], [6.731, 6.681, 17.284], [7.832, 7.908, 23.859], [4.33, 7.905, 23.857], [7.829, 4.097, 22.333], [9.644, 7.283, 18.274], [6.004, 0.108, 19.685], [7.986, 3.112, 18.472], [6.353, 9.542, 18.124], [2.581, 2.977, 22.038], [4.328, 2.656, 23.857], [2.286, 6.485, 16.326], [7.826, 0.218, 23.807], [9.568, 0.258, 21.848], [0.204, 0.589, 15.52], [4.265, 4.233, 20.197], [0.833, 2.656, 23.857], [2.576, 0.253, 21.847], [7.822, 8.234, 18.441], [8.583, 5.993, 15.177], [7.663, 6.737, 19.807], [2.67, 5.911, 19.734], [4.513, 6.71, 19.68], [0.523, 7.637, 13.056], [0.734, 9.87, 20.128], [0.831, 9.344, 22.331], [9.579, 8.232, 22.044], [6.076, 0.257, 21.847], [0.827, 0.215, 23.8], [4.33, 4.095, 22.33], [2.577, 5.503, 21.846], [7.94, 9.492, 20.194], [6.124, 3.956, 18.264], [6.081, 6.757, 23.432], [6.074, 5.506, 21.845], [6.016, 5.493, 19.714], [0.814, 4.435, 20.015], [4.294, 9.646, 20.269], [4.331, 0.214, 23.803], [9.051, 9.698, 14.274], [6.082, 8.23, 22.044], [4.232, 2.611, 16.285], [9.568, 5.507, 21.846], [9.44, 0.452, 19.752], [8.92, 0.016, 16.174], [9.58, 2.981, 22.044], [2.581, 1.508, 23.43], [0.87, 8.477, 18.397], [4.33, 5.463, 23.802], [6.152, 7.517, 14.642], [7.914, 4.216, 20.201], [9.47, 9.821, 18.036], [7.615, 1.488, 16.615], [1.025, 8.16, 16.094], [5.209, 10.096, 15.042], [0.103, 5.108, 13.643], [0.89, 7.032, 20.025], [6.071, 3.429, 14.617], [7.322, 7.113, 15.755], [2.221, 9.929, 18.066], [7.94, 10.349, 12.833], [2.779, 9.146, 11.938], [2.616, 4.722, 18.015], [0.424, 2.318, 14.57], [9.466, 4.488, 18.154], [7.02, 1.44, 13.533], [0.551, 5.442, 16.243], [3.321, 5.042, 15.344], [8.072, 8.58, 16.303], [5.913, 1.661, 15.516], [4.452, 8.68, 14.537], [2.194, 2.243, 18.924], [0.719, 9.176, 14.386], [4.107, 3.18, 18.412]]}, "structure_after_r2SCAN": {"cell_angstrom": [10.5, 10.5, 29.0], "elements": "Si O O O O O O Si O Si O O Si O Si Si O O O O O O O Si O Si Si Si O Si O O Si O Si O O O Si Si O O O O O O Si Si O O O O O O Si Si O O O O O Si Si O O O O Si O Si O Si O Hf Hf O Hf Hf Hf O O Hf Hf O O Hf Hf O Hf O O O O O O O Hf O Hf Hf O O O Hf O O O O O O Hf O O Hf O O O Hf O O O Hf O O O Hf O Hf O O O O O O O Hf Hf O Hf Hf O O O O O O O O O O V O Sc Sc O Sc O O O O O Sc V O Sc Sc", "tags": "0001010101010001011001101010100111000001011010011110001100101100101111101222212122212212112121222111122122112211111112222221122111212121122121111111111111111111111111", "positions_angstrom": [[4.192, 7.309, 6.263], [10.113, 2.678, 6.939], [5.676, 0.878, 5.141], [3.697, 4.966, 12.128], [7.445, 2.252, 6.646], [2.887, 9.249, 13.907], [2.158, 2.069, 6.417], [5.626, 9.85, 11.0], [2.629, 6.923, 6.035], [3.199, 3.364, 15.168], [1.363, 6.406, 8.363], [4.144, 7.568, 12.511], [7.486, 5.762, 8.597], [6.693, 7.176, 8.484], [5.198, 10.013, 5.96], [8.179, 0.343, 9.724], [8.448, 8.192, 6.396], [7.63, 5.156, 10.055], [7.754, 3.825, 12.326], [10.499, 6.681, 5.996], [5.989, 3.708, 5.273], [2.931, 2.764, 10.905], [2.123, 8.081, 10.268], [3.377, 1.341, 7.213], [1.063, 10.168, 12.25], [1.363, 6.176, 6.736], [0.145, 0.792, 11.578], [5.959, 2.256, 6.023], [4.216, 10.442, 11.464], [1.162, 3.162, 7.099], [6.44, 9.789, 6.981], [6.227, 5.93, 12.145], [1.42, 6.77, 9.896], [9.198, 0.104, 11.003], [8.837, 1.728, 7.244], [5.156, 6.067, 5.903], [8.263, 9.516, 8.799], [6.666, 4.734, 7.643], [5.213, 7.354, 9.101], [9.917, 4.91, 15.037], [4.788, 8.552, 5.357], [5.306, 2.898, 12.018], [4.622, 6.266, 10.13], [4.737, 2.256, 7.123], [6.713, 0.483, 10.385], [1.644, 3.34, 8.654], [6.424, 5.077, 6.049], [6.587, 2.944, 13.047], [3.911, 7.738, 15.669], [3.08, 2.808, 13.579], [9.58, 3.35, 15.268], [8.926, 6.031, 7.914], [8.643, 1.626, 8.851], [3.774, 10.405, 6.629], [3.763, 3.341, 12.175], [7.63, 5.302, 11.676], [4.245, 7.67, 7.86], [7.83, 5.786, 5.548], [5.311, 8.768, 9.854], [1.404, 4.589, 6.412], [8.863, 6.279, 12.043], [10.441, 6.22, 12.449], [8.938, 6.659, 6.403], [8.978, 0.225, 6.631], [10.176, 1.846, 12.657], [2.813, 1.052, 8.71], [0.675, 5.856, 10.948], [2.094, 2.149, 9.686], [0.788, 1.399, 10.235], [4.679, 6.217, 11.802], [6.485, 9.174, 12.184], [8.029, 9.513, 7.189], [7.685, 1.393, 19.356], [9.649, 1.399, 23.142], [4.401, 9.232, 22.042], [0.902, 7.794, 23.566], [6.15, 1.397, 23.143], [0.924, 3.404, 17.846], [9.649, 6.648, 23.141], [4.688, 1.265, 18.737], [2.651, 8.116, 21.749], [7.898, 9.235, 22.045], [2.65, 6.645, 23.138], [10.002, 1.916, 18.311], [0.896, 5.353, 23.508], [0.9, 3.982, 22.04], [9.71, 5.73, 19.463], [7.895, 5.355, 23.515], [2.838, 0.29, 19.306], [2.516, 7.146, 17.911], [7.901, 2.548, 23.569], [1.756, 2.92, 15.822], [6.15, 2.868, 21.753], [6.754, 6.552, 17.128], [7.901, 7.797, 23.569], [4.399, 7.794, 23.567], [7.898, 3.985, 22.043], [9.696, 7.192, 18.027], [6.069, 0.01, 19.395], [8.042, 3.004, 18.19], [6.493, 9.489, 17.81], [2.65, 2.865, 21.748], [4.398, 2.544, 23.567], [2.344, 6.345, 16.146], [7.895, 0.106, 23.517], [9.638, 0.146, 21.558], [0.191, 0.476, 15.42], [4.34, 4.141, 19.91], [0.902, 2.544, 23.566], [2.645, 0.141, 21.556], [7.892, 8.119, 18.229], [8.568, 5.83, 14.998], [7.739, 6.64, 19.595], [2.761, 5.819, 19.478], [4.6, 6.609, 19.411], [0.579, 7.567, 12.981], [0.813, 9.778, 19.847], [0.9, 9.232, 22.041], [9.648, 8.12, 21.754], [6.145, 0.145, 21.557], [0.896, 0.103, 23.51], [4.4, 3.983, 22.04], [2.646, 5.391, 21.556], [8.002, 9.392, 19.926], [6.192, 3.837, 17.978], [6.15, 6.646, 23.142], [6.144, 5.394, 21.555], [6.102, 5.389, 19.417], [0.885, 4.319, 19.747], [4.37, 9.541, 19.968], [4.4, 0.103, 23.513], [9.078, 9.629, 14.108], [6.151, 8.119, 21.754], [4.249, 2.508, 16.081], [9.637, 5.395, 21.556], [9.502, 0.363, 19.494], [8.888, -0.098, 16.009], [9.649, 2.87, 21.754], [2.65, 1.396, 23.14], [0.939, 8.381, 18.149], [4.399, 5.352, 23.512], [6.15, 7.415, 14.494], [7.962, 4.108, 19.919], [9.517, 9.707, 17.802], [7.64, 1.42, 16.417], [1.068, 8.036, 15.932], [5.275, 10.015, 14.898], [0.105, 4.997, 13.506], [0.952, 6.918, 19.767], [6.097, 3.392, 14.492], [7.327, 6.965, 15.583], [2.282, 9.842, 17.773], [7.945, 10.295, 12.723], [2.807, 9.148, 11.884], [2.678, 4.652, 17.736], [0.424, 2.188, 14.47], [9.516, 4.395, 17.906], [7.022, 1.399, 13.397], [0.588, 5.35, 16.058], [3.377, 4.95, 15.105], [8.136, 8.405, 16.064], [5.926, 1.581, 15.35], [4.494, 8.603, 14.405], [2.274, 2.152, 18.668], [0.759, 9.119, 14.302], [4.165, 3.079, 18.166]]}, "run_times": ["melt and quench of 2 cells with the learned potential PET-MAD, 64 runs (166 atoms): 2,687 to 6,491 s each on 4 vCPUs (AMD EPYC, Intel Xeon).", "r²SCAN relaxation, 128 runs (166 atoms): 112 to 1,077 s each on 16 vCPUs (AMD EPYC, Intel Xeon).", "HSE06 single point, 4 runs (166 atoms): 555 to 1,062 s each on 16 vCPUs (AMD EPYC, Intel Xeon)."]}